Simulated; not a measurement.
{"material": "amorphous Ta₂O₅", "defect": "interstitial F", "method": "These results are calculated by density functional theory, in the hybrid HSE06 unless a key names another functional. The film is modelled by 6 periodic cells, with no surface, which were chosen from 8 for a low energy and a wide gap. First the learned potential PET-MAD-S 1.6 quenched them from the melt at about 70 K/ps, with springs to keep hot anions from pairing. r²SCAN then aged each by keeping whichever of over 100 local disturbances lowered it, and r²SCAN+rVV10 relaxed it to zero stress. Plain r²SCAN then relaxed its atoms once more. Each site is a random hollow of a cell. The film only relaxes about the defect, and isn't melted or annealed with it, so an impurity that was there during growth may be bonded otherwise. The search can move the defect by a bond or more, and to another place at each charge. Our plane-wave PAW DFT code relaxed each charge at fixed volume and spin, first in r²SCAN (500 eV) from distorted starts and from the neighbouring charges' structures, and then in HSE06 (450 eV) from the best of those, at Γ. Spin–orbit coupling and zero-point motion are left out. Charged cells have Kumagai and Oba's correction, and vertical levels that of Gake et al., both in our own code, with the film's dielectric constants from perturbation theory in r²SCAN, at Γ in one to three of its cells.", "known_error": "In our tests, mostly on vacancies, H and main-group guests in oxides and nitrides, a site's thermodynamic level in HSE06 moved by 0.05 eV in VASP at the same structures (root mean square), by 0.2 in a cell four times as large, and by 0.2 with 60% more starts, which moved a mean of six sites by 0.1. Most hardly moved, and a few by 1 eV or more. Those starts moved HSE06's vertical levels by 0.4 eV, and formation energies in both HSE06 and r²SCAN by 0.2, apart from two sites in Si₃N₄. Where we compared them, HSE06's gaps of such cells lay from about 1.5 eV under measured ones (SiO₂ and AlN) to about 1 over (Nb₂O₅), so whether a level near an edge is in a real film's gap isn't settled.", "check_against_measurements": "In HSE06, eleven vertical levels in amorphous oxides were 0.9 eV from measured absorption, photoemission and detrapping energies (root mean square), which misses our bar of 0.6, though an absorption also has the attraction that these leave out. The error in a change was 1.2 eV, against 2.1 for predicting none. HSE06's thermodynamic levels in two silicate glasses failed against redox potentials in melts: under 80% of pairs were in order, and changes were worse than predicting none. A melt compensates each charge and these cells don't, and the errors follow the defect's charge, by about 1 eV for each unit.", "definitions": "A level is the Fermi level at which two relaxed charges are equal in energy, whatever barrier lies between them. A vertical level keeps the atoms of its first charge, and has no attraction between electron and hole. Each method's edges are its own highest filled and lowest empty levels of the same cell with nothing added. They can be tail states, and they and the film's own traps can lie on the miscoordinated atoms that a fast quench leaves. U is the level at which a charge gains an electron less that at which it loses one. It is given only at sites where every carrier is on or beside the defect, so its mean needn't be the difference of the mean levels. A carrier counts as spread if under about half of it lies in a sphere of 15 atoms' volume. So small a cell can't hold a shallow, hydrogen-like state. A state with no unpaired electron is spin-restricted. Each method has its own state of each charge, which is the lowest that it found, except that one with a spread carrier has to be 0.7 eV lower to count, and one with a carrier trapped elsewhere 0.5 eV. Charges that weren't tried can be lower, as the film itself can trap further carriers. A bond is any contact within 0.45 Å of the covalent radii's sum that no third atom bridges at over 80°. Formation energies have the Fermi level at the method's own valence edge, and exchange atoms with F₂ molecules. They leave out what the glass itself gained, where undoing the defect shows a gain.", "charges_tried": ["0", "−1"], "sites": 6, "levels": [{"charges": "0/−1", "above_valence_edge_in_hse06_ev": {"mean": 0.97, "standard_deviation": 0.21, "sites": 6}, "below_conduction_edge_in_hse06_ev": {"mean": 3.91, "standard_deviation": 0.25, "sites": 6}, "above_valence_edge_by_site_in_hse06_ev": [1.14, 0.96, 0.83, 0.77, 0.84, 1.31], "above_valence_edge_where_all_carriers_are_on_or_beside_the_defect_in_hse06_ev": {"mean": 0.85, "standard_deviation": 0.08, "sites": 4}, "above_valence_edge_in_r2scan_ev": {"mean": 0.24, "standard_deviation": 0.14, "sites": 6}, "notes_on_hse06": ["At 4 of the 6 sites the spin changes on the atoms beside the F, and hardly on the F itself.", "At 2 of the 6 sites a carrier lies mainly on the film's atoms beyond the defect's first neighbours at charge 0, in a trap that the film has anyway or that the defect made."]}], "vertical_levels": [{"from_charge": "0", "to_charge": "−1", "above_valence_edge_in_hse06_ev": {"mean": 2.57, "standard_deviation": 0.16, "sites": 4}, "below_conduction_edge_in_hse06_ev": {"mean": 2.33, "standard_deviation": 0.26, "sites": 4}, "above_valence_edge_by_site_in_hse06_ev": [null, 2.56, 2.68, 2.34, 2.68, null], "notes_on_hse06": ["At 2 of the 6 sites there is no value, as a carrier lay away from the defect, the orbital nearest the gap wasn't the defect's, the changed state wasn't found on it, or a calculation failed. The mean leaves such sites out."]}], "states_in_hse06": [{"charge": "0", "sites_by_where_its_carriers_lie": {"on or beside the defect": 4, "some trapped elsewhere in the film": 2}, "sites_where_it_is_the_lowest_of_the_charges_tried_somewhere_in_the_gap": 6, "sites_by_unpaired_electrons": {"1": 6}, "sites_by_element_with_most_spin": {"O": 6}, "the_guests_spin_and_bonds_are_of": "the 4 of these sites with no carrier elsewhere", "spin_on_the_added_F_where_the_state_has_unpaired_electrons": {"mean": 0.01, "standard_deviation": 0.01, "sites": 4}, "bonds_of_the_added_F": {"Ta": {"mean_number": 1.8, "mean_length_angstrom": 2.12}}, "formation_energy_in_hse06_ev": {"mean": -0.63, "standard_deviation": 0.26, "sites": 6}, "formation_energy_in_r2scan_ev": {"mean": -0.91, "standard_deviation": 0.28, "sites": 6}}, {"charge": "−1", "sites_where_it_is_the_lowest_of_the_charges_tried_somewhere_in_the_gap": 6, "sites_by_unpaired_electrons": {"0": 6}, "bonds_of_the_added_F": {"Ta": {"mean_number": 1.3, "mean_length_angstrom": 2.03}}, "formation_energy_in_hse06_ev": {"mean": 0.34, "standard_deviation": 0.21, "sites": 6}, "formation_energy_in_r2scan_ev": {"mean": -0.67, "standard_deviation": 0.22, "sites": 6}}], "film": {"cells": 6, "atoms_in_a_cell": {"O": 75, "Ta": 30}, "atoms_of_all_its_cells_by_number_of_bonds_in_r2scan": {"O": {"2": 305, "3": 144, "4": 1}, "Ta": {"4": 2, "5": 50, "6": 109, "7": 18, "8": 1}}, "density_in_r2scan_rvv10_g_per_cm3": 7.66, "static_dielectric_constant_in_r2scan": 22.49, "electronic_dielectric_constant_in_r2scan": 4.44, "gap_in_hse06_ev": 4.88, "gap_in_r2scan_ev": 3.78, "cells_found_to_trap_one_hole_stably_with_nothing_added_in_hse06": "6 of 6", "level_of_that_hole_above_valence_edge_in_hse06_ev": {"mean": 1.01, "standard_deviation": 0.08, "sites": 6}, "cells_found_to_trap_one_electron_stably_with_nothing_added_in_hse06": "6 of 6", "level_of_that_electron_above_valence_edge_in_hse06_ev": {"mean": 4.6, "standard_deviation": 0.14, "sites": 6}}, "run_times": ["a batch of r²SCAN relaxations in our DFT code, 76 runs (105 to 106 atoms): 13 to 1,083 s each on 16 vCPUs (AMD EPYC).", "a batch of HSE06 relaxations in our DFT code, 28 runs (2 to 106 atoms): 12 to 485 s each on 16 vCPUs (AMD EPYC).", "a batch of HSE06 single points in our DFT code, 4 runs (106 atoms): 35 to 53 s each on 16 vCPUs (AMD EPYC)."]}